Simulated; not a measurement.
{"formula": "ScAl7N8", "space_group": "Cm", "property": "a dopant's or impurity's charge states, levels and formation energy", "of": {"defect": "C on Al's site", "site": ["Al", "2a", 0.5068, 0, 0.0055]}, "series": ["Guests on Al's site in ScAl7N8 (Cm)", "C on Al's site in different crystals"], "results": {"r²SCAN": {"method": {"name": "r²SCAN supercell at one k-point, searched from several starting structures in PBEsol, corrected for its size, and set against HSE06's band edges, with the energies of the states that are stable or nearly so from a larger supercell of 128 atoms", "program": "VASP 6.6.1 for the supercells and the alignment of the band edges, and our DFT code for the host's permittivities, gap in HSE06 and competing phases, with our own scripts for the search, the relaxations and the size correction", "known_error": "As it's run here, 16 levels of single donors were 0.12 eV from measured ones on average, or 39% of their mean depth. It gave no value for 4 more, which may be the harder ones. The tests of the method as it's run here weren't blind: the calculation, and our rules for which values count, were refined after results on those cases had been seen, though nothing was fitted to them. With earlier builds and no larger supercell, a blind test missed our pass mark on 20 donors, whose depths were 0.15 eV from measured ones on average (75% of the mean depth). Formation energies were checked only for 8 interstitial 3d metals in Si, and were 0.43 eV (16%) from measured ones on average, and mostly too low.", "formation_energies": "They are VASP's, all lowered by 0.06 eV, which is our DFT code's difference from it on single points at a charge of +1, each with its own elements. That is because VASP's PAW files here are lighter."}, "values": {"host_band_gap_in_HSE06_eV": 5.35, "stable_charges": [1, -1, -2, -3], "transition_levels": [{"charges": "+1/-1", "above_valence_band_eV": 3.36, "below_conduction_band_eV": 1.99}, {"charges": "-1/-2", "above_valence_band_eV": 4.92, "below_conduction_band_eV": 0.43}, {"charges": "-2/-3", "above_valence_band_eV": 5.27, "below_conduction_band_eV": 0.08}], "formation_energy_with_fermi_level_at_valence_band_top_eV": {"+1": 1.71, "-1": 8.43, "-2": 13.35, "-3": 18.62, "-4": 24.13}, "formation_energy_with_fermi_level_in_mid_gap_eV": 4.39, "growth_for_these_energies": {"favours_the_defect": "most", "chemical_potentials_from_elements_at_0_K_eV": {"C": 0.0, "Al": -2.23}, "in_equilibrium_with": ["the phases into which the crystal would decompose, in its place", "elemental C", "N₂ gas at 1000 K and 1 bar", "solid AlN from the Materials Project"]}, "unpaired_electrons": {"+1": 0, "-1": 0, "-2": 1, "-3": null}, "capture_of_a_carrier": {"charge_before": -1, "captures": "hole", "zero_phonon_line_eV": 3.25, "relaxation_energy_eV": 1.02, "mean_phonon_energy_meV": null, "huang_rhys_factor": null, "classical_barrier_to_nonradiative_capture_eV": null, "emission_peak_if_radiative_eV": 2.23, "emission_width_at_300_K_eV": null}}, "bader_charges": {"method": "Bader's partition of r²SCAN's density in our DFT code, on VASP's structures and spins, in units of e. They are usually much smaller than formal charges.", "by_the_cell's_charge": {"+1": {"guest": 1.28, "atom_that_it_replaces": 2.5, "nearest_neighbours": [{"element": "N", "count": 3, "mean_charge": -1.79, "in_the_perfect_crystal": -2.39}]}, "−1": {"guest": 0.58, "atom_that_it_replaces": 2.5, "nearest_neighbours": [{"element": "N", "count": 2, "mean_charge": -1.9, "in_the_perfect_crystal": -2.34}]}, "−2": {"guest": 0.09, "atom_that_it_replaces": 2.5, "nearest_neighbours": [{"element": "N", "count": 2, "mean_charge": -1.92, "in_the_perfect_crystal": -2.34}]}, "−3": {"guest": -0.45, "atom_that_it_replaces": 2.5, "nearest_neighbours": [{"element": "N", "count": 1, "mean_charge": -1.83, "in_the_perfect_crystal": -2.34}]}}}, "second_code": {"method": "Our DFT code repeated the stable states in r²SCAN as single points on VASP's structures and spins, with its own PAW files and its own energies of the elements. It then searched each for a lower electronic state, with the spin free and the atoms held. The structures, the band edges, any change in a larger supercell and any hydrogen-like estimate are taken from the first calculation, so those aren't checked.", "levels_above_valence_band": {"(+1/−1)": {"VASP_eV": 3.36, "dft_eV": 3.38, "difference_as_percent_of_the_gap": 0.4}, "(−1/−2)": {"VASP_eV": 4.92, "dft_eV": 4.93, "difference_as_percent_of_the_gap": 0.3}, "(−2/−3)": {"VASP_eV": 5.27, "dft_eV": 5.19, "difference_as_percent_of_the_gap": -1.4}}, "formation_energy_from_the_elements_in_mid_gap": {"VASP_eV": 6.67, "dft_eV": 6.61, "difference_as_percent": -0.9}, "search_by_charge": {"+1": "It found no state more than 0.05 eV lower.", "−1": "It found no state more than 0.05 eV lower.", "−2": "It found no state more than 0.05 eV lower.", "−3": "It found no state more than 0.05 eV lower."}}, "g0w0": {"method": "Our DFT code ran G₀W₀ from r²SCAN, without spin–orbit coupling, on the host's own cell, with a k-mesh of 3×3×3, and on the defect's closed shells, with the supercell's 64 sites and one k-point. A closed shell's quasiparticle gives the level with the atoms held, and our own code corrects that for the cell's size, taking its charge as a point. VASP's energy of the relaxation that follows is added where an electron leaves, and subtracted where one arrives. A level that takes several electrons at once is the mean of its steps. These levels weren't converged in the cell's size or checked against measurements, and a d or f level can depend strongly on the functional from which G₀W₀ starts.", "host's_gap_eV": 5.98, "levels": {"(+1/−1)": {"r²SCAN's_level_as_percent_of_HSE06's_gap": 63, "G₀W₀'s_level_above_its_valence_band_eV": 3.66, "as_percent_of_its_gap": 61, "steps": [{"from_charge": 1, "to_charge": 0, "G₀W₀'s_level_with_the_atoms_held_eV": 4.45, "r²SCAN's_relaxation_energy_eV": 0.59, "change_in_a_larger_supercell_eV": -0.01}, {"from_charge": -1, "to_charge": 0, "G₀W₀'s_level_with_the_atoms_held_eV": 2.27, "r²SCAN's_relaxation_energy_eV": 1.02, "change_in_a_larger_supercell_eV": 0.17}]}, "(−1/−2)": {"r²SCAN's_level_as_percent_of_HSE06's_gap": 92, "G₀W₀'s_level_above_its_valence_band_eV": 5.44, "as_percent_of_its_gap": 91, "steps": [{"from_charge": -1, "to_charge": -2, "G₀W₀'s_level_with_the_atoms_held_eV": 6.12, "r²SCAN's_relaxation_energy_eV": 0.7, "change_in_a_larger_supercell_eV": 0.02}]}, "(−2/−3)": {"r²SCAN's_level_as_percent_of_HSE06's_gap": 99, "G₀W₀'s_level_above_its_valence_band_eV": 5.58, "as_percent_of_its_gap": 93, "steps": [{"from_charge": -3, "to_charge": -2, "G₀W₀'s_level_with_the_atoms_held_eV": 4.2, "r²SCAN's_relaxation_energy_eV": 1.26, "change_in_a_larger_supercell_eV": 0.12}]}}}}, "HSE06": {"method": {"name": "HSE06 supercell at one k-point, with the atoms relaxed from where r²SCAN left them after a search in PBEsol, and corrected for its size, with r²SCAN's changes of energy in a larger supercell of 128 atoms", "program": "Our DFT code, after the semilocal runs in VASP 6.6.1, with our own scripts for the search, the relaxations and the size correction", "known_error": "As it's run here, 19 levels of single donors were 0.10 eV from measured ones on average, or 32% of their mean depth. It gave no value for 1 more, which may be the harder ones. The tests of the method as it's run here weren't blind: the calculation, and our rules for which values count, were refined after results on those cases had been seen, though nothing was fitted to them. With an earlier build of VASP, no larger supercell and the atoms held, a blind test missed our pass mark on 20 donors, whose depths were 0.13 eV from measured ones on average (59% of the mean depth)."}, "values": {"host_band_gap_eV": 5.35, "stable_charges": [1, -1, -2, -3], "transition_levels": [{"charges": "+1/-1", "above_valence_band_eV": 3.37, "below_conduction_band_eV": 1.97}, {"charges": "-1/-2", "above_valence_band_eV": 5.0, "below_conduction_band_eV": 0.34}, {"charges": "-2/-3", "above_valence_band_eV": 5.19, "below_conduction_band_eV": 0.16}]}}, "DD-RSH-CAM": {"method": {"name": "DD-RSH-CAM supercell at one k-point, with the atoms relaxed from where r²SCAN left them after a search in PBEsol, and corrected for its size, with r²SCAN's changes of energy in a larger supercell of 128 atoms", "program": "Our DFT code, after the semilocal runs in VASP 6.6.1, with our own scripts for the search, the relaxations and the size correction", "known_error": "As it's run here, 20 levels of single donors were 0.15 eV from measured ones on average, or 50% of their mean depth, and mostly too deep. The tests of the method as it's run here weren't blind: the calculation, and our rules for which values count, were refined after results on those cases had been seen, though nothing was fitted to them. With an earlier build of VASP, no larger supercell and the atoms held, a blind test missed our pass mark on 17 donors, whose depths were 0.19 eV from measured ones on average (79% of the mean depth)."}, "values": {"host_band_gap_eV": 6.0, "stable_charges": [1, -1, -2, -3], "transition_levels": [{"charges": "+1/-1", "above_valence_band_eV": 3.87, "below_conduction_band_eV": 2.13}, {"charges": "-1/-2", "above_valence_band_eV": 5.58, "below_conduction_band_eV": 0.42}, {"charges": "-2/-3", "above_valence_band_eV": 5.72, "below_conduction_band_eV": 0.28}]}}}, "formation_energy_from_the_elements_in_mid_gap": {"about": "The guest comes from its element at 0 K, and any atom that it replaces returns to its own, so no compound limits their chemical potentials. The Fermi level is in the middle of HSE06's gap, and each method has its own lowest charge there. The elements have r²SCAN's structures and magnetic orders in each method, but for weak moments and moves worth under 0.05 eV, and any change that r²SCAN found in a larger supercell is added in each. Unless it's noted otherwise, the r²SCAN and rev-vdW-DF2 values are VASP's, shifted by our DFT code's difference from it on single points in r²SCAN. The HSE06 value comes from the same code and supercells as its levels, with no dispersion forces. The rev-vdW-DF2 value comes from single points in VASP on r²SCAN's structures and spins, at each charge within 0.5 eV of the lowest in r²SCAN. HSE06's and rev-vdW-DF2's formation energies haven't been checked against measurements.", "r²SCAN": {"program": "VASP, shifted towards our DFT code", "charge": 1, "energy_eV": 6.61}, "HSE06": {"program": "our DFT code", "charge": 1, "energy_eV": 6.49, "by_charge_with_fermi_level_at_valence_band_top_eV": {"+1": 3.82, "−1": 10.56, "−2": 15.57, "−3": 20.76}}, "rev-vdW-DF2": {"program": "VASP, shifted towards our DFT code", "charge": 1, "energy_eV": 6.16}, "agreement": {"on_the_sign": "they agree", "spread_eV": 0.45, "spread_as_percent_of_the_mean_size": 7}}, "explaining_quantities": {"about": "These are for the first supercell, and the charges that came out stable, except those whose energy is only an estimate. Each functional relaxes from the last one's structure, and stops once it's predicted to gain under 8 meV more (16 in r²SCAN, after its first step), so distances may be a few hundredths of an Å off its own minimum, or still the last one's. One k-point can split bonds that should be equal, by as much as 6% for a soft centre in a narrow gap, and so a splitting of that size doesn't show a real distortion. A guest's move off its site may be false too. Orbitals are Kohn–Sham ones at the supercell's one k-point, which misses the band edges, and count from that functional's own valence-band top with no correction for the cell's charge, so they aren't transition levels. The nearest atoms needn't all be bonded.", "host_band_edges_on_r²SCAN's_structure_with_the_mean_potentials_aligned": {"r²SCAN": {"valence_band_top_eV": 0.0, "conduction_band_bottom_eV": 4.67}, "HSE06": {"valence_band_top_eV": -0.62, "conduction_band_bottom_eV": 4.72}}, "host_static_permittivity_in_r²SCAN_principal_values": [8.4, 8.5, 10.1], "r²SCAN": {"moments_and_shares": "within VASP's atomic spheres", "nearest_atoms_of_the_replaced_atom_Å": {"N": [1.87, 1.87, 1.93, 1.95]}, "by_charge": {"+1": {"nearest_atoms_Å": {"N": [1.39, 1.39, 1.44], "Al": [2.71]}, "guest_off_its_site_Å": 0.64, "largest_move_of_a_host_atom_Å": 0.45, "the_cell's_moment_μB": 0, "highest_filled_orbital": {"eV": 0.78, "percent_on_the_guest": 0}, "lowest_empty_orbital": {"eV": 3.39, "percent_on_the_guest": 42}}, "-1": {"no_atom_moved_in_this_functional": true, "nearest_atoms_Å": {"N": [1.36, 1.36], "Al": [2.15, 2.15]}, "guest_off_its_site_Å": 1.27, "largest_move_of_a_host_atom_Å": 0.45, "the_cell's_moment_μB": 0, "highest_filled_orbital": {"eV": 1.73, "percent_on_the_guest": 36}, "lowest_empty_orbital": {"eV": 4.14, "percent_on_the_guest": 31}}, "-2": {"nearest_atoms_Å": {"N": [1.43, 1.44], "Al": [2.14, 2.14]}, "guest_off_its_site_Å": 1.16, "largest_move_of_a_host_atom_Å": 0.53, "the_cell's_moment_μB": 1, "moment_on_the_guest_μB": 0.36, "highest_filled_orbital": {"eV": 3.47, "percent_on_the_guest": 41}, "lowest_empty_orbital": {"eV": 4.8, "percent_on_the_guest": 17}}, "-3": {"is_settled": false, "nearest_atoms_Å": {"N": [1.31], "Al": [1.94, 2.08], "Sc": [2.19]}, "guest_off_its_site_Å": 1.5, "largest_move_of_a_host_atom_Å": 0.52, "the_cell's_moment_μB": 0, "highest_filled_orbital": {"eV": 2.75, "percent_on_the_guest": 33}, "lowest_empty_orbital": {"eV": 3.92, "percent_on_the_guest": 38}}}}, "HSE06": {"moments_and_shares": "Hirshfeld's and Voronoi's, in our DFT code", "nearest_atoms_of_the_replaced_atom_Å": {"N": [1.88, 1.88, 1.93, 1.96]}, "by_charge": {"+1": {"nearest_atoms_Å": {"N": [1.39, 1.39, 1.43], "Al": [2.71]}, "guest_off_its_site_Å": 0.65, "largest_move_of_a_host_atom_Å": 0.45, "the_cell's_moment_μB": 0, "highest_filled_orbital": {"eV": 0.78, "percent_on_the_guest": 1}, "lowest_empty_orbital": {"eV": 4.28, "percent_on_the_guest": 32}}, "-1": {"nearest_atoms_Å": {"N": [1.36, 1.37], "Al": [2.15, 2.15]}, "guest_off_its_site_Å": 1.27, "largest_move_of_a_host_atom_Å": 0.47, "the_cell's_moment_μB": 0, "highest_filled_orbital": {"eV": 1.76, "percent_on_the_guest": 37}, "lowest_empty_orbital": {"eV": 5.05, "percent_on_the_guest": 30}}, "-2": {"nearest_atoms_Å": {"N": [1.44, 1.45], "Al": [2.13, 2.14]}, "guest_off_its_site_Å": 1.15, "largest_move_of_a_host_atom_Å": 0.55, "the_cell's_moment_μB": 1, "moment_on_the_guest_μB": 0.47, "highest_filled_orbital": {"eV": 3.66, "percent_on_the_guest": 41}, "lowest_empty_orbital": {"eV": 5.62, "percent_on_the_guest": 21}}, "-3": {"nearest_atoms_Å": {"N": [1.3], "Al": [1.94, 2.09], "Sc": [2.18]}, "guest_off_its_site_Å": 1.5, "largest_move_of_a_host_atom_Å": 0.52, "the_cell's_moment_μB": 0, "highest_filled_orbital": {"eV": 2.76, "percent_on_the_guest": 37}, "lowest_empty_orbital": {"eV": 4.88, "percent_on_the_guest": 36}}}}, "DD-RSH-CAM": {"moments_and_shares": "Hirshfeld's and Voronoi's, in our DFT code", "nearest_atoms_of_the_replaced_atom_Å": {"N": [1.87, 1.87, 1.94, 1.96]}, "by_charge": {"+1": {"nearest_atoms_Å": {"N": [1.38, 1.38, 1.42], "Al": [2.7]}, "guest_off_its_site_Å": 0.67, "largest_move_of_a_host_atom_Å": 0.47, "the_cell's_moment_μB": 0, "highest_filled_orbital": {"eV": 0.83, "percent_on_the_guest": 1}, "lowest_empty_orbital": {"eV": 5.31, "percent_on_the_guest": 30}}, "-1": {"nearest_atoms_Å": {"N": [1.36, 1.36], "Al": [2.15, 2.15]}, "guest_off_its_site_Å": 1.27, "largest_move_of_a_host_atom_Å": 0.49, "the_cell's_moment_μB": 0, "highest_filled_orbital": {"eV": 1.8, "percent_on_the_guest": 38}, "lowest_empty_orbital": {"eV": 6.04, "percent_on_the_guest": 28}}, "-2": {"nearest_atoms_Å": {"N": [1.44, 1.45], "Al": [2.13, 2.14]}, "guest_off_its_site_Å": 1.15, "largest_move_of_a_host_atom_Å": 0.57, "the_cell's_moment_μB": 1, "moment_on_the_guest_μB": 0.5, "highest_filled_orbital": {"eV": 3.7, "percent_on_the_guest": 42}, "lowest_empty_orbital": {"eV": 6.57, "percent_on_the_guest": 18}}, "-3": {"nearest_atoms_Å": {"N": [1.29], "Al": [1.94, 2.1], "Sc": [2.18]}, "guest_off_its_site_Å": 1.52, "largest_move_of_a_host_atom_Å": 0.54, "the_cell's_moment_μB": 0, "highest_filled_orbital": {"eV": 2.93, "percent_on_the_guest": 38}, "lowest_empty_orbital": {"eV": 5.87, "percent_on_the_guest": 35}}}}}, "structure": {"host": {"relaxed_in": "r²SCAN", "relaxed_by": "our DFT code", "cell": {"a": 10.037, "b": 6.322, "c": 7.426, "beta": 132.42}, "sites": [["Sc", "2a", 0, 0, 0], ["Al", "2a", 0.0914, 0, 0.6677], ["Al", "2a", 0.5068, 0, 0.0055], ["Al", "2a", 0.5827, 0, 0.6645], ["Al", "4b", 0.2545, 0.253, 0.5017], ["Al", "4b", 0.3413, 0.2476, 0.1728], ["N", "2a", 0.2063, 0, 1.0004], ["N", "2a", 0.2828, 0, 0.6684], ["N", "2a", 0.7005, 0, 0.0034], ["N", "2a", 0.7621, 0, 0.6476], ["N", "4b", 0.0329, 0.2643, 0.1804], ["N", "4b", 0.4455, 0.2523, 0.5034]], "starting_structure": "an ordered model of a disordered alloy, made by putting other elements into a structure from the Materials Project or the Crystallography Open Database and relaxing it with the learned potential PET-OMat"}, "defect_in_r²SCAN": {"supercell_vectors_Å": [[-5.012, 6.322, 5.48], [5.012, 6.322, -5.48], [-5.026, 6.322, -5.484]], "the_16_nearest_atoms_from_the_guest_by_charge_Å": {"+1": [["N", -0.63, -1.2, 0.34], ["N", -0.63, 1.2, 0.33], ["N", 1.38, 0.0, -0.4], ["Al", -0.14, -1.54, 2.22], ["Al", -0.14, 1.55, 2.22], ["Al", 2.29, -1.63, 0.36], ["Al", 2.29, 1.64, 0.36], ["N", -0.77, 0.0, -2.74], ["Al", -2.66, 1.48, 0.3], ["Al", -2.66, -1.48, 0.3], ["N", -0.83, 0.0, 2.98], ["Sc", -0.25, -3.08, -0.65], ["Sc", -0.25, 3.08, -0.65], ["N", 1.74, -1.58, 2.18], ["N", 1.74, 1.58, 2.18], ["N", -3.14, 0.0, -0.68]], "-1": [["N", -0.56, 1.22, -0.22], ["N", -0.55, -1.23, -0.22], ["Al", 0.27, 1.46, 1.55], ["Al", 0.27, -1.47, 1.55], ["N", -0.47, 0.0, 2.47], ["N", 2.62, 0.0, -1.28], ["Al", -2.47, 1.5, -0.36], ["Al", -2.47, -1.5, -0.36], ["N", 2.16, 1.58, 1.5], ["N", 2.16, -1.58, 1.5], ["Sc", 0.13, 2.96, -1.23], ["Sc", 0.13, -2.97, -1.23], ["Al", 2.79, 1.58, -0.32], ["Al", 2.79, -1.58, -0.32], ["N", -2.94, 0.0, -1.35], ["Al", -2.34, 0.0, 2.43]], "-2": [["N", -0.66, 1.26, -0.14], ["N", -0.65, -1.28, -0.15], ["Al", 0.14, 1.42, 1.59], ["Al", 0.14, -1.43, 1.59], ["N", -0.59, -0.01, 2.57], ["N", 2.6, -0.01, -1.21], ["Al", -2.53, 1.49, -0.25], ["Al", -2.53, -1.51, -0.25], ["N", 2.05, 1.57, 1.59], ["N", 2.05, -1.58, 1.59], ["Al", 2.69, 1.56, -0.24], ["Al", 2.69, -1.57, -0.24], ["Sc", 0.03, 2.94, -1.14], ["Sc", 0.03, -2.96, -1.15], ["N", -3.02, -0.01, -1.25], ["N", -0.53, -0.01, -3.3]], "-3, not settled": [["N", -1.24, -0.42, 0.04], ["Al", -0.2, -0.37, 1.89], ["Al", 2.04, -0.44, -0.08], ["Sc", -0.3, -1.9, -1.05], ["N", 1.71, -0.49, 1.9], ["N", 2.17, 1.16, -1.04], ["N", -1.04, 2.74, 0.11], ["N", 1.82, -2.1, -1.03], ["N", -0.98, 1.12, 2.65], ["Al", -3.06, -0.45, -0.06], ["Al", -0.31, 2.63, 1.73], ["N", -0.94, 1.08, -3.09], ["N", -0.85, -2.04, 2.64], ["Al", 2.26, 2.69, -0.05], ["N", 1.62, 2.65, 1.77], ["Al", 2.28, 1.11, 2.69]]}}}, "notes": {"on all the methods": ["Charges from +1 to −5 were calculated, in a supercell of 64 atoms whose images lie 9.8 Å apart. There, at one mean-value k-point, away from Γ, VASP relaxed 203 defect structures with PBEsol, and then, with r²SCAN, the best at each charge that the defect held. A relaxation stops, often at its first step in the second functional, once it is predicted to gain under 4 meV more in the first or 8 meV in the second (16 after its first step), and that gain is counted. One that runs out of steps may have up to 50 meV left. The size correction (after Kumagai and Oba) uses a static permittivity of 8.4 to 10.1 by axis. Of the structures in PBEsol, 72 began from random distortions on the reported site, at charges of +1, 0, −1, −2, −3 and −4. Where PBEsol left other forms near the best there, the lowest few were relaxed in r²SCAN too. Last, nine in PBEsol began from the best structure of a nearby charge. That stage found no clearly lower state that is counted. Since the first supercell's size can decide between close structures, three more of them, at charges of +1, 0 and −3, were relaxed in r²SCAN in a larger one too. For the charge +1 such a structure lies 0.18 eV (3% of HSE06's gap) below the earlier choice there, and 0.04 eV below it in the first supercell. It takes that one's place in both cells. A structure that was replaced didn't go on to the hybrids, in which it could be the lower. Each of three sites of Al had its own search through the charges. The numbers here are for the site Al2, on which the defect costs least in r²SCAN, to within 0.05 eV, at a charge of −1. Of the five sites that Al has, only three were calculated.", "The levels on the other sites are only for information, and are from r²SCAN's energies in the first supercell, counted from HSE06's valence-band top.", "Only the nearest neighbours are listed, so longer bonds may be left out.", "An element's sites are numbered in the order in which the structure lists them.", "Every value leaves out spin–orbit coupling, which in r²SCAN hardly changes the host's gap.", "The host was relaxed with its symmetry kept. On a coarser k-mesh that both codes took, VASP's gap with the supercell's PAW files differs from our DFT code's in HSE06 by −0.011 eV (−0.2%), and in DD-RSH-CAM by −0.051 eV (−0.8%). The conduction-band bottom is set by our DFT code's gap, so depths below it from VASP's cells would change by as much against VASP's own.", "DD-RSH-CAM's share of exact exchange comes from the electronic permittivity in r²SCAN, and wasn't made self-consistent. Fitted to the screening in the random-phase approximation on r²SCAN's bands, its inverse range is 1.42 Å⁻¹.", "The search can still miss a lower structure. In 91 settled defects of a random sample, twelve further random starting structures at each charge that they held lowered the least energy at some Fermi level by over 0.1 eV in 11, in r²SCAN's first supercell. The median of those falls was 0.4 eV (17% of the gap), and the largest 1.9 eV. Counting unstable charges too, 27 of 424 states fell by over 0.1 eV. This record's values include no such further random structures.", "To scale any error here, 0.1 eV is 1.9% of this crystal's gap in HSE06. The tests and other runs of ours that the methods' notes cite mostly used earlier builds of the programs."], "on r²SCAN": ["Aligned by the mean electrostatic potential, HSE06's valence-band top lies 0.62 eV below r²SCAN's, and its conduction-band bottom 0.05 eV above r²SCAN's, whose gap is 4.67 eV with the supercell's settings. Unless it is said below, a deep level stays put while those edges move, so its depth changes by that edge's shift.", "With r²SCAN, VASP also relaxed the states that are stable or nearly so in a larger supercell, of 128 atoms whose images lie 11.9 Å apart, and corrected them likewise. That changed their energies by +0.05 eV at +1, +0.05 eV at 0, +0.21 eV at −1, +0.23 eV at −2, +0.36 eV at −3 and +0.59 eV at −4. The results include those changes, while the structures and the relaxation that follows a capture are the first cell's. Any other charge takes the change of the nearest one that was repeated, or of that one's earlier structure where the larger cell chose another. Counting from the valence-band top, and with the structures that the larger cell chose, the first cell alone gave (+1/−1) at 3.28 eV; (−1/−2) at 4.90 eV; (−2/−3) at 5.14 eV; (−3/−4) at 5.29 eV. A still larger cell might move (−2/−3) by up to as much again, either way.", "The level (+1/−1) takes more than one electron at once (negative U), and there the charge 0 lies 0.11 eV higher.", "At a charge of +1, it has 3 N at 1.39 to 1.44 Å, where Al had 4 N at 1.87 to 1.95 Å (of which 1 N is now 2.84 Å away), and lies 0.6 Å off the site. At a charge of −1, it has 2 N at 1.36 Å, where Al had 4 N at 1.87 to 1.95 Å (of which 2 N are now 2.91 to 3.38 Å away), and lies 1.3 Å off the site. At a charge of −2, with one unpaired electron and 56% of the atoms' spin on one C, it has 2 N at 1.44 Å, where Al had 4 N at 1.87 to 1.95 Å (of which 2 N are now 2.87 to 3.34 Å away), and lies 1.2 Å off the site. At a charge of −3, it has 1 N at 1.31 Å, where Al had 4 N at 1.87 to 1.95 Å (of which 3 N are now 2.67 to 3.40 Å away), and lies 1.5 Å off the site.", "These energies put the crystal 84 meV per atom above its competing phases of other formulas, so it is taken as level with them, which narrows the chemical potentials' range or fixes them.", "At a charge of −1 the defect can capture a hole from the valence-band top, which frees 3.25 eV. The atoms then move, by 5.7 amu^½ Å in mass-weighted distance, and give 1.02 eV to phonons, so the emission peaks at 2.23 eV. Of that relaxation, 0.22 eV is the correction for the cell's size, mostly for the ions' polarisation beyond it. The motion and its forces are only those within the cell. Any error in HSE06's gap passes into these energies. So this capture's relaxation probably includes a step from one well to another, which one pair of parabolas doesn't describe, and no phonon energy, Huang–Rhys factor, barrier or width is given. This capture is at the level (0/−1), 3.25 eV above the valence-band top and 2.09 eV below the conduction-band bottom. That isn't among the levels above, since the state at a charge of 0 misses being stable by 0.11 eV where it comes nearest. In that state, with one unpaired electron and 63% of the atoms' spin on one C, it has 3 N at 1.42 to 1.50 Å, where Al had 4 N at 1.87 to 1.95 Å (of which 1 N is now 2.96 Å away), and lies 0.7 Å off the site. The hole is taken from its band's edge, though by this method it first traps itself in this crystal, by 0.40 eV, which would lower the zero-phonon line by as much. In our tests of an earlier version of this method in GaN, emission peaks were 0.15 to 0.9 eV too low, or 4 to 26% of its gap.", "The spin isn't settled, since in the first supercell, with two unpaired electrons the charge of −3 lies only about 0.05 eV higher than with none. That near the conduction-band bottom, and at so high a charge, (−2/−3) may not lie in the gap at all, given the error of the correction for the cell's size.", "With the Fermi level at the valence-band top, the formation energy is 30.54 eV at a charge of −5. By these runs that charge is never stable, and in a larger cell the defect may not keep it.", "N₂ is taken as no richer than at 1000 K and 1 bar, and all else is at 0 K. No growth is in equilibrium with so unstable a crystal. ", "The size correction reaches 3.9 eV in the first supercell, so the energy at a charge of −3 and −4 is less sure. HSE06 often makes so wide a gap too narrow, by a few tenths of an eV or, in the widest, by over 2 eV, so levels may lie further from one edge or both than is given, and one just inside the true gap may be missed. The edges' error also passes into the formation energies of charged states, and of those with a shallow or localised carrier.", "The chemical potentials rest on energies at 0 K in r²SCAN, by our DFT code, of the elements, the host and any competing phases, each relaxed within its symmetry and searched for lower magnetic states in small cells. Those phases were picked from lists of known and predicted crystals by earlier calculations and learned potentials' estimates, so one may have been missed. Unmeasured cells that seem to be only the host with a little of the guest weren't counted."], "on HSE06": ["Our DFT code then relaxed the perfect cell and eight of the defect's structures in HSE06, on the same lattice. The perfect cell's atoms moved by up to 0.01 Å, which gained 0.01 eV, and the defect's structures were given the same moves beforehand. The valence-band top and the gap of 5.35 eV are HSE06's by our DFT code for the crystal's own cell, whose atoms were relaxed likewise, but on a k-mesh and with its symmetry kept. That hardly changed the gap.", "At each structure's end our DFT code searched for a lower electronic state, with the net spin free. The atoms were held in that search, so it can miss a state that is lower only once they have moved. For the states that count it found none more than 0.03 eV lower.", "With r²SCAN, VASP also relaxed the states that are stable or nearly so in a larger supercell, of 128 atoms whose images lie 11.9 Å apart, and corrected them likewise. That changed their energies by +0.05 eV at +1, +0.05 eV at 0, +0.21 eV at −1, +0.23 eV at −2, +0.36 eV at −3 and +0.59 eV at −4. HSE06 wasn't run in that cell, and its energies at those charges are given the same changes. A still larger cell might move a level by up to as much again, either way. Any other charge takes the change of the nearest one that was repeated, or of that one's earlier structure where the larger cell chose another.", "As the Fermi level rises through the gap, the defect's charge goes from +1 to −1, then −2, then −3. (+1/−1) lies 3.37 eV above the valence-band top and 1.97 eV below the conduction-band bottom. It takes more than one electron at once (negative U), and there the charge 0 lies 0.16 eV higher. (−1/−2) lies 5.00 eV above the valence-band top and 0.34 eV below the conduction-band bottom. (−2/−3) lies 5.19 eV above the valence-band top and 0.16 eV below the conduction-band bottom.", "Counting from the valence-band top, the study from r²SCAN's energies, in the same gap, has (+1/−1) at 3.36 eV; (−1/−2) at 4.92 eV; (−2/−3) at 5.27 eV.", "At a charge of +1, it has 3 N at 1.39 to 1.43 Å, where Al had 4 N at 1.88 to 1.95 Å (of which 1 N is now 2.86 Å away), and lies 0.6 Å off the site. At a charge of −1, it has 2 N at 1.37 Å, where Al had 4 N at 1.88 to 1.95 Å (of which 2 N are now 2.94 to 3.40 Å away), and lies 1.3 Å off the site. At a charge of −2, with one unpaired electron and 47% of the atoms' spin on one C, it has 2 N at 1.44 Å, where Al had 4 N at 1.88 to 1.95 Å (of which 2 N are now 2.88 to 3.34 Å away), and lies 1.2 Å off the site. At a charge of −3, it has 1 N at 1.30 Å, where Al had 4 N at 1.88 to 1.95 Å (of which 3 N are now 2.69 to 3.41 Å away), and lies 1.5 Å off the site.", "The defect's own relaxation in HSE06 gained 0.01 eV at +1, 0.01 eV at 0, 0.01 eV at −1, 0.01 eV at −2, 0.01 eV at −3, 0.01 eV at −4 and 0.01 eV at −5.", "The following capture's numbers are only for information, and aren't settled, since one of its two states isn't counted as stable. At a charge of −1 the defect can capture a hole from the valence-band top, which frees 3.22 eV. The atoms then move, by 5.7 amu^½ Å in mass-weighted distance, and give 1.20 eV to phonons, so the emission peaks at 2.02 eV. Of that relaxation, 0.23 eV is the correction for the cell's size, mostly for the ions' polarisation beyond it. The motion and its forces are only those within the cell. Any error in HSE06's gap passes into these energies. So this capture's relaxation probably includes a step from one well to another, which one pair of parabolas doesn't describe, and no phonon energy, Huang–Rhys factor, barrier or width is given. This capture is at the level (0/−1), 3.22 eV above the valence-band top and 2.13 eV below the conduction-band bottom. That isn't among the levels above, since the state at a charge of 0 misses being stable by 0.16 eV where it comes nearest. In that state, with one unpaired electron and 44% of the atoms' spin on one C, it has 3 N at 1.43 to 1.50 Å, where Al had 4 N at 1.88 to 1.95 Å (of which 1 N is now 2.97 Å away), and lies 0.7 Å off the site.", "That near the conduction-band bottom, and at so high a charge, (−2/−3) may not lie in the gap at all, given the error of the correction for the cell's size.", "The charge −2 is stable by only 0.10 eV, which is within this method's error, so it may not be stable at all. HSE06 often makes so wide a gap too narrow, by a few tenths of an eV or, in the widest, by over 2 eV, so levels may lie further from one edge or both than is given, and one just inside the true gap may be missed."], "on DD-RSH-CAM": ["Our DFT code then relaxed the perfect cell and eight of the defect's structures in DD-RSH-CAM, on the same lattice. The perfect cell's atoms moved by up to 0.01 Å, which gained 0.01 eV, and the defect's structures were given the same moves beforehand. The valence-band top and the gap of 6.00 eV are DD-RSH-CAM's by our DFT code for the crystal's own cell, whose atoms were relaxed likewise, but on a k-mesh and with its symmetry kept. That hardly changed the gap. DD-RSH-CAM's share of exact exchange falls from 100% at short range to 22% at long range, which is the inverse of the crystal's electronic permittivity, and is half way between at 0.3 Å.", "At each structure's end our DFT code searched for a lower electronic state, with the net spin free. The atoms were held in that search, so it can miss a state that is lower only once they have moved. For the states that count it found none more than 0.03 eV lower.", "With r²SCAN, VASP also relaxed the states that are stable or nearly so in a larger supercell, of 128 atoms whose images lie 11.9 Å apart, and corrected them likewise. That changed their energies by +0.05 eV at +1, +0.05 eV at 0, +0.21 eV at −1, +0.23 eV at −2, +0.36 eV at −3 and +0.59 eV at −4. DD-RSH-CAM wasn't run in that cell, and its energies at those charges are given the same changes. A still larger cell might move a level by up to as much again, either way. Any other charge takes the change of the nearest one that was repeated, or of that one's earlier structure where the larger cell chose another.", "As the Fermi level rises through the gap, the defect's charge goes from +1 to −1, then −2, then −3. (+1/−1) lies 3.87 eV above the valence-band top and 2.13 eV below the conduction-band bottom. It takes more than one electron at once (negative U), and there the charge 0 lies 0.28 eV higher. (−1/−2) lies 5.58 eV above the valence-band top and 0.42 eV below the conduction-band bottom. (−2/−3) lies 5.72 eV above the valence-band top and 0.28 eV below the conduction-band bottom.", "Counting from the valence-band top, the study from r²SCAN's energies, in HSE06's gap of 5.3 eV, has (+1/−1) at 3.36 eV; (−1/−2) at 4.92 eV; (−2/−3) at 5.27 eV. That puts (+1/−1) 1.99 eV, (−1/−2) 0.43 eV and (−2/−3) 0.08 eV below HSE06's conduction-band bottom.", "At a charge of +1, it has 3 N at 1.38 to 1.42 Å, where Al had 4 N at 1.87 to 1.96 Å (of which 1 N is now 2.93 Å away), and lies 0.7 Å off the site. At a charge of −1, it has 2 N at 1.36 Å, where Al had 4 N at 1.87 to 1.96 Å (of which 2 N are now 2.97 to 3.43 Å away), and lies 1.3 Å off the site. At a charge of −2, with one unpaired electron and 50% of the atoms' spin on one C, it has 2 N at 1.45 Å, where Al had 4 N at 1.87 to 1.96 Å (of which 2 N are now 2.89 to 3.37 Å away), and lies 1.1 Å off the site. At a charge of −3, it has 1 N at 1.29 Å, where Al had 4 N at 1.87 to 1.96 Å (of which 3 N are now 2.72 to 3.45 Å away), and lies 1.5 Å off the site.", "The defect's own relaxation in DD-RSH-CAM gained 0.04 eV at +1, 0.02 eV at 0, 0.03 eV at −1, 0.02 eV at −2, 0.03 eV at −3, 0.03 eV at −4 and 0.03 eV at −5.", "The following capture's numbers are only for information, and aren't settled, since one of its two states isn't counted as stable. At a charge of −1 the defect can capture a hole from the valence-band top, which frees 3.60 eV. The atoms then move, by 5.8 amu^½ Å in mass-weighted distance, and give 1.10 eV to phonons, so the emission peaks at 2.50 eV. Of that relaxation, 0.23 eV is the correction for the cell's size, mostly for the ions' polarisation beyond it. The motion and its forces are only those within the cell. Any error in DD-RSH-CAM's gap passes into these energies. So this capture's relaxation probably includes a step from one well to another, which one pair of parabolas doesn't describe, and no phonon energy, Huang–Rhys factor, barrier or width is given. This capture is at the level (0/−1), 3.60 eV above the valence-band top and 2.41 eV below the conduction-band bottom. That isn't among the levels above, since the state at a charge of 0 misses being stable by 0.28 eV where it comes nearest. In that state, with one unpaired electron and 46% of the atoms' spin on one C, it has 3 N at 1.43 to 1.50 Å, where Al had 4 N at 1.87 to 1.96 Å (of which 1 N is now 3.01 Å away), and lies 0.7 Å off the site.", "That near the conduction-band bottom, and at so high a charge, (−2/−3) may not lie in the gap at all, given the error of the correction for the cell's size.", "The charge −2 is stable by only 0.07 eV, which is within this method's error, so it may not be stable at all."]}, "run_times": ["HSE06 single point, with a search for lower states, in our DFT code, 2 runs (64 atoms): 248 to 337 s each on 8 vCPUs (Intel Xeon).", "HSE06 relaxation, with a search for lower states, in our DFT code, 9 runs (64 atoms): 175 to 761 s each on 8 vCPUs (AMD EPYC, Intel Xeon).", "HSE06 band edges of the host in our DFT code (16 atoms): 15 s on 16 vCPUs (AMD EPYC).", "HSE06 relaxation of the host's own cell in our DFT code (16 atoms): 73 s on 8 vCPUs (Intel Xeon).", "HSE06 band edges of the host in our DFT code (16 atoms): 43 s on 8 vCPUs (AMD EPYC).", "DD-RSH-CAM single point, with a search for lower states, in our DFT code, 2 runs (64 atoms): 209 to 367 s each on 8 vCPUs (AMD EPYC, Intel Xeon).", "DD-RSH-CAM relaxation, with a search for lower states, in our DFT code, 9 runs (64 atoms): 291 to 806 s each on 8 vCPUs (AMD EPYC, Intel Xeon).", "DD-RSH-CAM band edges of the host in our DFT code (16 atoms): 23 s on 16 vCPUs (AMD EPYC).", "DD-RSH-CAM relaxation of the host's own cell in our DFT code (16 atoms): 127 s on 8 vCPUs (Intel Xeon).", "DD-RSH-CAM band edges of the host in our DFT code (16 atoms): 192 s on 8 vCPUs (Intel Xeon).", "HSE06 single point of a reference in our DFT code, 2 runs (1 to 4 atoms): 12 to 26 s each on 8 vCPUs (AMD EPYC).", "r²SCAN single point, with a search for lower states, in our DFT code, 5 runs (64 atoms): 35 to 230 s each on 8 vCPUs (AMD EPYC, Intel Xeon).", "r²SCAN single point of a reference in our DFT code, 2 runs (1 to 4 atoms): 3 to 4 s each on 8 vCPUs (AMD EPYC).", "G₀W₀ of the host in our DFT code (16 atoms): 19 s on 16 vCPUs (AMD EPYC).", "G₀W₀ of a doped supercell in our DFT code, 3 runs (64 atoms): 28 s each on 16 vCPUs (Intel Xeon)."]}